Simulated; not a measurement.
{"formula": "CuAm3GeS7", "space_group": "P6_3", "property": "electric field gradients and quadrupole couplings", "method": {"name": "r²SCAN", "program": "dft", "known_error": "In our tests on 74 crystals, none a known magnet or with a U, 83 quadrupole couplings lay typically 10% from the measured ones, but small ones can be far off, and in four salts with nearly degenerate d orbitals Fe's Mössbauer splittings were mostly 1.6 to 3 times too large."}, "notes": ["The gradients are for atoms at rest. Vzz is the tensor's principal value of largest size. A coupling is the size of eQVzz/h, for the isotope's tabulated quadrupole moment Q (Stone, IAEA, INDC(NDS)-0833, 2021). A site's number counts its element's sites in the structure's order.", "Spin–orbit coupling is left out, which can move the gradients at and beside Am. In our tests it moved some heavy elements' by next to nothing, and Bi's in Bi₂Se₃ by over half.", "The gradients are those of the magnetic state, whose order, uneven filling of the orbitals or slight distortion can give a site a gradient or an asymmetry that the structure's symmetry forbids. Where it makes a site's atoms differ, the largest is given. An NQR line leaves out the hyperfine field of that order, which would split it.", "The remaining notes are on the crystal's structure and ground state.", "Nearly all the compounds of Am from which the hull is built are copies of like elements' compounds, so a missing competing phase is likelier than usual.", "A partly filled 5f shell has several states in r²SCAN, and a calculation can end in one that is up to 0.1 eV per atom above the lowest, with another gap and another ranking of the magnetic orders. In our tests against measurement, r²SCAN bound trivalent americium too weakly, by about 0.8 eV for each Am atom, and tetravalent by 0.4. So it can make americium divalent where it really isn't.", "The ground state's moments on americium are the spins alone, without the orbital moments that spin–orbit coupling brings. In trivalent americium, the usual kind, the orbital moment cancels the spin, so americium may really have no moment.", "r²SCAN puts the filled 5f levels of americium too high and the empty ones too low, which can close a gap, and then makes its magnetic order unreliable.", "r²SCAN can give a metal moments that are too large, or that the real one lacks, and can choose the wrong order."], "caution": "Some of these results are doubtful; see the notes after them.", "values": {"sites": {"Cu": {"Vzz_1e21_V_per_m2": 5.58, "asymmetry": 0.0, "Vzz_axis": "along c", "isotope": "63Cu", "quadrupole_coupling_size_MHz": 29.7, "highest_NQR_line_MHz": 14.8}, "Am": {"Vzz_1e21_V_per_m2": null}, "Ge": {"Vzz_1e21_V_per_m2": -2.79, "asymmetry": 0.0, "isotope": "73Ge", "quadrupole_coupling_size_MHz": 13.2, "highest_NQR_line_MHz": 2.2}, "S1": {"Vzz_1e21_V_per_m2": 13.5, "asymmetry": 0.0, "isotope": "33S", "quadrupole_coupling_size_MHz": 22.7, "highest_NQR_line_MHz": 11.3}, "S2": {"Vzz_1e21_V_per_m2": 3.62, "asymmetry": 0.42, "isotope": "33S", "quadrupole_coupling_size_MHz": 6.07, "highest_NQR_line_MHz": 3.12}, "S3": {"Vzz_1e21_V_per_m2": 12.6, "asymmetry": 0.04, "isotope": "33S", "quadrupole_coupling_size_MHz": 21.1, "highest_NQR_line_MHz": 10.5}}}, "structure": {"cell": {"a": 10.091, "c": 5.845}, "sites": [["Cu", "2a", 0, 0, 0], ["Am", "6c", 0.1245, 0.3557, 0.4732], ["Ge", "2b", "1/3", "2/3", 0.891], ["S", "2b", "1/3", "2/3", 0.2637], ["S", "6c", 0.0881, 0.2499, 0.9903], ["S", "6c", 0.1038, 0.5848, 0.7364]], "relaxed_in": "r²SCAN", "starting_structure": "a guess, made by putting other elements into another crystal's structure, with its cell estimated from like compounds, by learned potentials and a fit to DFT's volumes"}, "ground_state": {"method": "r²SCAN", "program": "dft", "energy_above_hull_meV_per_atom": 0, "magnetic_order": "ferromagnetic"}, "notes_on_the_results": {"notes": ["In 10²¹ V/m², Vzz comes out as −18.4 (asymmetry 0.22) at Am. That isn't given as a value, since the f shell may be partly filled, and this calculation can't be relied on for which of its orbitals are filled.", "By Löwdin's projections, Cu's d orbitals hold 9.67 electrons, and dxy + dx²−y² − (dxz + dyz)/2 − dz² is −0.18, with z along the axis of Vzz. These counts move charge from anions to cations, so they compare only between sites with like neighbours, and to about 0.03 electron. A positive imbalance makes Vzz more positive, but uneven p orbitals, which aren't counted, often outweigh it.", "At Ge, S1, S2 and S3, a coarser mesh of k-points may change the gradient by up to a quarter, or by 0.04 × 10²¹ V/m² where it is small.", "The remaining notes are on the crystal's structure and ground state.", "Spin–orbit coupling takes the ground state's density of states at the Fermi level from 0.42 to 0.59 per eV per atom. So large a change may come from a sharp peak, and is then unreliable."]}, "run_times": {"this_property": ["r²SCAN single point with electric field gradients, 2 runs (24 atoms, spin-polarised): 3.5 min (225 k-points) and 5.6 min (539 k-points) on 16 vCPUs (Intel Xeon).", "r²SCAN single point (24 atoms, 324 k-points, spin-polarised): 6.0 min on 16 vCPUs (Intel Xeon).", "Together these used 4.0 vCPU-hours."]}}